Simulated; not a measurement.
{"formula": "BaCa2Y6O12", "space_group": "P-6", "property": "electric field gradients and quadrupole couplings", "method": {"name": "r²SCAN", "program": "dft", "known_error": "In our tests on 74 crystals, 83 quadrupole couplings of various elements lay typically 10% from the measured ones, and within 25% four times in five, though small ones can be far off."}, "notes": ["The gradients are for atoms at rest. Vzz is the tensor's principal value of largest size. A coupling is the size of eQVzz/h, for the isotope's tabulated quadrupole moment Q (Stone, IAEA, INDC(NDS)-0833, 2021). A site's number counts its element's sites in the structure's order.", "The remaining notes are on the crystal's structure and ground state.", "The gap in r²SCAN is typically 20 to 30% too narrow, by our tests."], "structure": {"cell": {"a": 10.207, "c": 3.379}, "sites": [["Ba", "1a", 0, 0, 0], ["Ca", "1c", "1/3", "2/3", 0], ["Ca", "1f", "2/3", "1/3", 0.5], ["Y", "3j", 0.0008, 0.3481, 0], ["Y", "3k", 0.3471, 0.3467, 0.5], ["O", "3j", 0.1125, 0.8051, 0], ["O", "3j", 0.5288, 0.3922, 0], ["O", "3k", 0.1315, 0.5261, 0.5], ["O", "3k", 0.2777, 0.0985, 0.5]], "relaxed_in": "r²SCAN", "starting_structure": "a calculated one from the Materials Project"}, "values": {"sites": {"Ba": {"Vzz_1e21_V_per_m2": 27.4, "asymmetry": 0.0, "isotope": "137Ba", "quadrupole_coupling_size_MHz": 156, "highest_NQR_line_MHz": 78.1}, "Ca1": {"Vzz_1e21_V_per_m2": -3.49, "asymmetry": 0.0, "isotope": "43Ca", "quadrupole_coupling_size_MHz": 3.45, "highest_NQR_line_MHz": 0.739}, "Ca2": {"Vzz_1e21_V_per_m2": -4.6, "asymmetry": 0.0, "isotope": "43Ca", "quadrupole_coupling_size_MHz": 4.53, "highest_NQR_line_MHz": 0.971}, "Y1": {"Vzz_1e21_V_per_m2": 6.04, "asymmetry": 0.48}, "Y2": {"Vzz_1e21_V_per_m2": 6.12, "asymmetry": 0.2}, "O1": {"Vzz_1e21_V_per_m2": 2.36, "asymmetry": 0.21, "Vzz_axis": "at right angles to c", "isotope": "17O", "quadrupole_coupling_size_MHz": 1.46, "highest_NQR_line_MHz": 0.434}, "O2": {"Vzz_1e21_V_per_m2": 1.63, "asymmetry": 0.1, "Vzz_axis": "along c", "isotope": "17O", "quadrupole_coupling_size_MHz": 1.01, "highest_NQR_line_MHz": 0.302}, "O3": {"Vzz_1e21_V_per_m2": -1.66, "asymmetry": 0.71, "Vzz_axis": "at right angles to c (towards a neighbouring Y)", "isotope": "17O", "quadrupole_coupling_size_MHz": 1.03, "highest_NQR_line_MHz": 0.285}, "O4": {"Vzz_1e21_V_per_m2": 2.93, "asymmetry": 0.34, "Vzz_axis": "at right angles to c", "isotope": "17O", "quadrupole_coupling_size_MHz": 1.81, "highest_NQR_line_MHz": 0.532}}}, "ground_state": {"method": "r²SCAN", "program": "dft", "energy_above_hull_meV_per_atom": 39, "magnetic_order": "none"}, "notes_on_the_results": {"notes": ["By Löwdin's projections, O1's p orbital along the axis of Vzz holds 1.65 electrons, and the two across it 1.68 each on average; O3's p orbital along the axis of Vzz holds 1.70 electrons, and the two across it 1.67 each on average; O4's p orbital along the axis of Vzz holds 1.65 electrons, and the two across it 1.69 each on average. These counts move charge from anions to cations, so they compare only between sites with like neighbours, and to about 0.03 electron. In our tests an imbalance of under 0.2 electron followed the gradient poorly."]}, "run_times": {"this_property": ["r²SCAN single point with electric field gradients (21 atoms, 176 k-points): 32 s on 4 vCPUs (AMD EPYC).", "r²SCAN single point (21 atoms, 176 k-points): 42 s on 4 vCPUs (AMD EPYC).", "Together these used 4.9 vCPU-minutes."]}}